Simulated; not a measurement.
{"formula": "EuBi3O4Cl4", "space_group": "Pmm2", "property": "Mössbauer parameters", "of": {"nucleus": "151Eu"}, "method": {"name": "r²SCAN+rVV10", "program": "dft", "known_error": "In our tests its isomer shifts missed 26 measured ones by 1.3 mm/s on average, of a range of 14."}, "notes": ["The parameters are for atoms at rest. Velocities are for the γ ray of 21.54 keV. The coupling is eQVzz, for the ground level's tabulated quadrupole moment Q of +903 mb (Stone, IAEA, INDC(NDS)-0833, 2021).", "The isomer shift is against EuF₃, from the density at the nucleus by a straight line that is fitted to the measured shifts of 26 sites. It spreads the shifts of Eu(II) about half as widely again as they are measured. For Eu(III) it has held only in oxides and a fluoride. Beside Cl and Br, r²SCAN left that ion partly divalent, and its shift 4 mm/s too low. We haven't compared this nucleus's calculated couplings with measured ones.", "Spin–orbit coupling is left out, which can move the gradients at and beside Eu and Bi. In our tests it moved some heavy elements' by next to nothing, and Bi's in Bi₂Se₃ by over half.", "The gradients are those of the magnetic state, whose order, uneven filling of the orbitals or slight distortion can give a site a gradient or an asymmetry that the structure's symmetry forbids.", "The remaining notes are on the crystal's structure and ground state.", "r²SCAN puts Eu's filled 4f levels too high, which narrows the gap of a compound of divalent Eu or closes it, and its volume can be 5% too small. It also binds trivalent Eu too weakly, by about 0.6 eV for each Eu atom beyond its usual error, in our test against measurement.", "Beside the open 4f shell of trivalent Ce, Eu or Yb, the gap in r²SCAN+rVV10 usually opens at the 4f levels, and was 4 to 8 times too narrow in our tests on five oxides.", "r²SCAN+rVV10 can choose the wrong magnetic order, or give one to a crystal that really has none."], "caution": "The crystal's structure or ground state is in some doubt; see the notes after the results.", "values": {"sites": {"Eu": {"isomer_shift_mm_per_s": 0.5, "quadrupole_coupling_mm_per_s": null}}}, "structure": {"cell": {"a": 3.882, "b": 7.794, "c": 7.277}, "sites": [["Eu", "1a", 0, 0, 0], ["Bi", "1b", 0, 0.5, 0.0176], ["Bi", "2h", 0.5, 0.2467, 0.3512], ["O", "1c", 0.5, 0, 0.1848], ["O", "1d", 0.5, 0.5, 0.1808], ["O", "2g", 0, 0.2537, 0.1818], ["Cl", "1a", 0, 0, 0.5454], ["Cl", "1b", 0, 0.5, 0.5403], ["Cl", "2h", 0.5, 0.2338, 0.8342]], "relaxed_in": "r²SCAN+rVV10", "starting_structure": "a calculated one, made by putting other elements into a structure from the Materials Project or the Crystallography Open Database and relaxing it with the learned potential PET-OMat"}, "ground_state": {"method": "r²SCAN+rVV10", "program": "dft", "energy_above_hull_meV_per_atom": 0, "magnetic_order": "ferromagnetic", "kind_of_order_is_decided_in_this_method": false}, "notes_on_the_results": {"notes": ["At Eu the calculation gives a quadrupole coupling eQVzz of +8.88 mm/s, from Vzz = +7.07 along c and η = 0.19, with Vzz in 10²¹ V/m².", "No quadrupole coupling is given as a value, since the f shell isn't half full, and this calculation can't be relied on for which of its orbitals are filled.", "No hyperfine field is given, since in our tests at Eu and Gd its contact part was 3 to 8 times the whole measured field.", "The remaining notes are on the crystal's structure and ground state.", "The crystal's strongest bonds, judged by their lengths, formed layers before its relaxation, and now form a three-dimensional network.", "Its Eu has a moment of about 6 μB, which marks it as trivalent, or nearly so. The real trivalent ion has no moment in its ground state, since its orbital moment, which is left out here, cancels its spin. r²SCAN+rVV10 also puts its one empty majority-spin 4f level at or just above the Fermi level, which closes any real gap or makes it far too narrow.", "The magnetic order is undecided, since the lowest states are too close to rank with confidence.", "The gap depends on the order: in r²SCAN+rVV10 and on the same k-points, another state, with opposed spins and no net moment, has a gap that is 0.05 eV wider."]}, "run_times": {"this_property": ["r²SCAN+rVV10 single point with electric field gradients (12 atoms, 200 k-points, spin-polarised): 95 s on 16 vCPUs (Intel Xeon)."]}}